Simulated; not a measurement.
{"formula": "Tl2BeBr4", "space_group": "P2_1/m", "property": "relaxed structure and formation energy", "method": {"name": "r²SCAN+rVV10", "program": "our DFT code"}, "notes": ["A learned potential took the relaxation's first steps, and DFT finished it. No distortion of lower symmetry was looked for, except any that an order of spins or orbitals brings, so the crystal may be unstable against one.", "The values with spin–orbit coupling rest on a further run, with no atom moved. All the others leave it out. In our tests on six compounds, our DFT code and VASP differed by 0.01 eV per atom on average in the coupling's effect on the formation energy.", "The hull is built from a list of measured and predicted phases of these elements, in the same method. Most of those were relaxed by a learned potential and then loosely by DFT, which in a few left the potential's cell as it was.", "Without spin–orbit coupling, which lowers free atoms of Tl, Pb, Bi and Po, the cohesive energy is too high.", "A label such as Tl1 counts that element's sites, in the structure's order.", "The formation energy is relative to hcp Tl, hcp Be and solid Br₂.", "Without spin–orbit coupling, the gap in r²SCAN+rVV10 of a halide of Tl or Pb is typically about 10% too narrow.", "With spin–orbit coupling a gap in r²SCAN+rVV10 is usually too narrow, so it needn't be nearer the real one than the gap without."], "values": {"formation_energy_eV_per_atom": -1.062, "energy_above_hull_meV_per_atom": 9, "cohesive_energy_eV_per_atom": 3.14, "band_gap_eV": 3.53, "gap_is_direct": false, "least_direct_gap_eV": 3.65, "density_g_per_cm3": 5.81, "volume_Å3_per_atom": 30.1, "magnetic_order": "none", "formation_energy_with_spin_orbit_eV_per_atom": -1.008, "band_gap_with_spin_orbit_eV": 3.18, "least_direct_gap_with_spin_orbit_eV": 3.28, "dimensions_of_bonding": 3, "is_polar": false, "nearest_neighbours_Å": {"Be–Br": 2.18, "Tl–Br": 3.25}, "neighbours": {"Tl1": "8 Br at 3.35 to 3.58 Å and 1 Be at 3.54 Å", "Tl2": "9 Br at 3.25 to 3.67 Å and 1 Be at 3.55 Å", "Be": "4 Br (3 at 2.18 and 1 at 2.22 Å) [BeBr₄ tetrahedron]", "Br1": "1 Be at 2.22 Å and 5 Tl at 3.28 to 3.67 Å", "Br2": "1 Be at 2.18 Å and 4 Tl (1 at 3.25, 1 at 3.35 and 2 at 3.58 Å)", "Br3": "1 Be at 2.18 Å and 4 Tl at 3.35 to 3.51 Å"}, "lowest_mixture_of_other_formulas": [{"formula": "Tl3BeBr5", "space_group": "I4/mcm", "share_of_atoms": 0.643, "formation_energy_eV_per_atom": -1.044, "structure_is_by_analogy": true}, {"formula": "TlBeBr3", "space_group": "C2/m", "share_of_atoms": 0.357, "formation_energy_eV_per_atom": -1.091, "structure_is_from": "Alexandria"}], "energy_above_that_mixture_meV_per_atom": -1}, "structure": {"cell": {"a": 6.607, "b": 7.066, "c": 9.165, "beta": 99.95}, "sites": [["Tl", "2e", 0.1298, 0.25, 0.3926], ["Tl", "2e", 0.6743, 0.25, 0.9737], ["Be", "2e", 0.1592, 0.25, 0.782], ["Br", "2e", 0.1775, 0.25, 0.0259], ["Br", "2e", 0.8449, 0.25, 0.662], ["Br", "4f", 0.3167, 0.0017, 0.7158]], "relaxed_in": "r²SCAN+rVV10", "before_relaxation": {"source": "a calculated one from the Alexandria database", "space_group": "P2_1/m", "cell": {"a": 7.048, "b": 7.352, "c": 9.447, "beta": 103.16}, "sites": [["Tl", "2e", 0.1016, 0.25, 0.3988], ["Tl", "2e", 0.6796, 0.25, 0.9636], ["Be", "2e", 0.1471, 0.25, 0.7911], ["Br", "2e", 0.1729, 0.25, 0.0278], ["Br", "2e", 0.8452, 0.25, 0.6635], ["Br", "4f", 0.2953, 0.0088, 0.7288]]}}, "notes_on_the_results": {"notes": ["Through its 8 Br, Tl1 shares faces with 3 Tl and 1 Be, edges with 3 Tl and 2 Be, and corners with 8 Tl and 1 Be. Through its 9 Br, Tl2 shares faces with 3 Tl and 1 Be, edges with 5 Tl and 3 Be, and corners with 10 Tl. Through its 4 Br, Be shares faces with 2 Tl, edges with 5 Tl, and a corner with 1 Tl.", "The crystal lies 9 meV per atom above another structure of this formula, one built by analogy with a form of Tl₂ZnI₄, in space group P2_1/m too but with its atoms arranged differently. That structure has a formation energy of −1.071 eV per atom and 29.7 Å³ per atom, and is listed with 14 atoms in its primitive cell. On its own mesh of k-points, that structure's gap is 3.7 eV in r²SCAN+rVV10.", "No moments survive from a start with parallel spins.", "The band gap is indirect, from the zone-boundary point k = (0.5, 0, −0.5) to a point near k = (0.5, 0.34, −0.5). The least direct gap lies at a point near k = (0.5, 0.31, −0.5). Here k is in the reciprocal axes of the conventional cell."], "on_the_method": {"known_error": "On compounds with a large volume per atom in our tests, it missed measured formation enthalpies by 0.06 eV per atom and volumes by 1.7% on average. Its competing phases and elements may have used any of our builds. Put on one zero, their energies agreed within 0.13 meV per atom in nine of ten, but about one magnetic run in fifty ended in another state."}}, "run_times": {"relaxation_and_ground_state": ["The learned potential PET-MAD, first guess at the structure, which DFT may not use (14 atoms): 13 s on 4 vCPUs (Intel Xeon).", "Our DFT code, r²SCAN+rVV10 single point, 2 runs (14 atoms): 6 s (18 k-points) and 25 s (24 k-points, spin-polarised) on 4 vCPUs.", "Our DFT code, r²SCAN+rVV10 relaxation, 2 runs (14 atoms): 19 s (24 k-points, 7 steps) and 31 s (90 k-points, 2 steps) on 4 vCPUs.", "Our DFT code, r²SCAN+rVV10 single point with band energies (14 atoms, 24 k-points, bands at 82 k-points): 10 s on 16 vCPUs (Intel Xeon).", "Our DFT code, r²SCAN+rVV10 single point with band energies, 2 runs (14 atoms, 24 k-points): 13 s (bands at 15 k-points) and 16 s (bands at 33 k-points) on 4 vCPUs (Intel Xeon 6975P-C).", "Our DFT code, r²SCAN+rVV10+SOC single point with band energies, 2 runs (14 atoms, 18 k-points): 22 s (with a search for the band edges over many further k-points) and 35 s (bands at 15 k-points) on 16 vCPUs (Intel Xeon).", "Together these used 26 vCPU-minutes."]}}